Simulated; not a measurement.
{"formula": "Tl2CuBrCl3", "space_group": "Cmmm", "property": "Bader charges", "method": {"name": "r²SCAN+U+rVV10 (U = 3 eV on Cu), with Bader's analysis of the density", "program": "our DFT code", "known_error": "In our tests on over 100 crystals, our DFT code's and VASP's mean charges of an element differed by 0.01 e in the median, and by about 0.3 e at most, in perchlorates, where our DFT code's match a calculation with all the electrons."}, "notes": ["A Bader charge is not an oxidation state: in a salt it's usually smaller, and in an alloy it also counts how the atoms share the space.", "Our own script averages the atoms' charges, and gives any maximum of the density on a bond between two like atoms of a non-metal or metalloid to those atoms.", "The values leave out spin–orbit coupling.", "The remaining notes are on the crystal's structure and ground state.", "In our tests on five chlorides and bromides, the gap in r²SCAN with a U was up to 1.5 eV too narrow.", "r²SCAN+U+rVV10 can choose the wrong magnetic order, or give one to a crystal that really has none.", "Where Cu is beyond divalent, the gap and the moments can be false: r²SCAN with a U gave both to LaCuO₃, whose films are paramagnetic metals (Wang et al., arXiv:2504.07369, 2025).", "With a U, an order of the d orbitals can distort a crystal far more than it really does."], "caution": "The crystal's structure or ground state is in some doubt; see the notes after the results.", "values": {"mean_charges_e": {"Tl": 0.75, "Cu": 0.98, "Br": -0.6, "Cl": -0.62}, "mean_basin_volumes_Å3": {"Tl": 29.8, "Cu": 10.4, "Br": 28.6, "Cl": 26.7}}, "structure": {"cell": {"a": 5.456, "b": 13.827, "c": 4.741}, "sites": [["Tl", "4i", 0, 0.1557, 0], ["Cu", "2c", 0.5, 0, 0.5], ["Br", "2d", 0, 0, 0.5], ["Cl", "2b", 0.5, 0, 0], ["Cl", "4j", 0, 0.3356, 0.5]], "relaxed_in": "r²SCAN+U+rVV10 (U = 3 eV on Cu)", "starting_structure": "a calculated one from the Alexandria database"}, "ground_state": {"method": "r²SCAN+U+rVV10", "program": "our DFT code", "energy_above_hull_meV_per_atom": 39, "magnetic_order": "antiferromagnetic"}, "notes_on_the_results": {"notes": ["The remaining notes are on the crystal's structure and ground state.", "The crystal's relaxation began in space group Immm with 7 atoms in the primitive cell, and didn't keep that symmetry.", "The pattern of the opposed spins is in doubt, since the order that was lowest in rougher runs seems to lack a change of structure by which the ground state gained.", "Against the structure on which the magnetic orders were first compared, the lowest one's relaxation strains the crystal by up to 20.0% and shifts atoms by up to 0.78 Å."]}, "run_times": {"this_property": ["Our DFT code, r²SCAN+U+rVV10 single point with Bader charges (14 atoms, 135 k-points, spin-polarised): 31 s on 16 vCPUs (Intel Xeon)."]}}